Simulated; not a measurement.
{"material": "amorphous Si₈₂Zn₁₈ oxide", "nominal_atomic_percent": {"O": 64.54, "Si": 29.08, "Zn": 6.38}, "how_its_cells_were_made": "The learned potential PET-MAD-S 1.6 cooled 6 melts of about 100 atoms (starting temperature 4100 to 4400 K) at 91 to 98 K/ps, with its pressure corrected to DFT's, to 45% of their starting temperature, and then to 300 K in a few ps. VASP, in r²SCAN+rVV10 without spin, then relaxed each glass's atoms and volume at 0 K. Springs kept the hot anions from pairing. So fast a quench leaves more disorder than a real glass has, and the composition may really crystallise or unmix.", "cell": "Number 3 of 6. One cell's values scatter about the glass's.", "atoms_in_the_cell": {"O": 64, "Si": 29, "Zn": 6}, "structure": {"method": "A learned potential's quench, last relaxed in r²SCAN+rVV10 by our DFT code.", "cubic_cell_side_angstrom": 11.342, "positions_angstrom": {"O": [[11.33, 1.37, 6.98], [4.57, 4.72, 2.7], [8.4, 8.81, 10.17], [2.15, 8.51, 3.43], [2.46, 2.72, 4.9], [1.8, 9.71, 6.39], [10.2, 7.24, 8.72], [1.18, 3.22, 8.46], [6.62, 4.37, 4.31], [9.08, 10.32, 3.2], [6.6, 3.18, 1.95], [4.83, 2.39, 3.77], [11.16, 4.39, 3.47], [11.26, 6.95, 3.35], [9.47, 3.6, 8.47], [2.13, 0.77, 8.34], [7.58, 6.22, 6.03], [4.41, 9.09, 10.95], [9.76, 5.8, 1.54], [8.51, 3.32, 0.13], [3.45, 6.92, 1.81], [2.81, 9.06, 8.78], [4.5, 2.01, 7.96], [2.39, 5.17, 9.64], [4.89, 4.37, 9.08], [4.3, 9.8, 4.83], [0.36, 8.86, 1.52], [6.71, 11.26, 3.37], [4.33, 9.34, 2.22], [4.06, 10.77, 7.27], [8.17, 1.02, 1.5], [9.8, 10.95, 5.66], [8.17, 6.17, 9.85], [9.27, 11.18, 10.7], [10.21, 10.72, 8.26], [7.65, 9.92, 1.11], [1.91, 2.95, 10.99], [4.03, 8.13, 6.72], [2.4, 10.37, 0.74], [4.93, 0.11, 0.77], [4.17, 0.17, 9.75], [5.79, 2.11, 10.27], [4.53, 7.39, 4.14], [9.0, 5.62, 4.05], [7.88, 8.06, 7.78], [2.01, 8.05, 10.94], [8.73, 1.41, 7.26], [9.09, 3.08, 2.7], [6.74, 10.98, 10.21], [4.19, 6.92, 9.62], [11.18, 4.47, 10.3], [8.52, 3.77, 6.0], [10.93, 1.74, 3.99], [2.09, 4.73, 1.55], [6.89, 3.09, 8.02], [4.3, 5.06, 0.15], [2.73, 2.34, 2.15], [8.99, 8.49, 5.29], [0.15, 2.73, 1.54], [11.17, 1.27, 9.65], [3.12, 0.4, 3.72], [0.31, 10.08, 10.48], [6.45, 8.52, 5.62], [11.25, 9.42, 4.13]], "Si": [[1.33, 4.01, 9.9], [3.74, 0.62, 8.28], [9.94, 0.39, 7.01], [0.83, 1.67, 8.38], [7.86, 10.98, 2.35], [0.54, 8.38, 3.06], [5.53, 2.91, 8.85], [5.47, 0.55, 10.62], [3.65, 8.03, 2.94], [8.38, 3.01, 7.42], [4.0, 10.1, 0.81], [10.26, 5.69, 3.04], [9.71, 9.76, 4.57], [8.67, 7.57, 9.13], [3.6, 5.33, 1.58], [10.68, 2.92, 2.96], [3.12, 9.39, 7.23], [10.58, 11.03, 9.81], [1.69, 3.17, 1.26], [7.98, 10.18, 10.89], [3.36, 8.24, 10.04], [1.23, 9.33, 0.25], [3.23, 2.02, 3.68], [7.93, 4.97, 5.06], [4.89, 8.42, 5.37], [8.07, 2.62, 1.54], [7.79, 7.82, 6.19], [3.97, 5.36, 9.94], [5.69, 3.66, 3.2]], "Zn": [[10.09, 5.4, 8.87], [8.72, 5.41, 0.12], [4.97, 11.12, 3.64], [2.34, 10.33, 4.74], [9.93, 2.9, 10.3], [0.81, 2.11, 5.29]]}}, "density": {"method": "The volume that VASP's r²SCAN+rVV10 gave after the learned potential's quench.", "known_error": "It was 4% from the measured density (root mean square) in 45 oxide glasses and dense films.", "g_per_cm3": 2.54}, "thermal_conductivity": {"method": "Calculated by the harmonic theory of Allen and Feldman, in r²SCAN+rVV10 without spin, by our plane-wave PAW DFT code. That relaxed the cell's atoms again at its volume, to 0.003 eV/Å, and found its force constants by perturbation theory, at 500 eV and Γ. They were interpolated to 4×4×4 wavevectors, with the long-ranged forces of the Born charges. A mode's diffusivity sums its couplings to the others by the heat flux, and we gave that sum's delta function a Gaussian's standard deviation of 1.5 meV, which is four spacings of the lower half of the modes. The modes have Bose–Einstein statistics, and the structure is frozen at every temperature. Anharmonicity, the long free paths of sound waves, any electrons' heat and a film's interfaces are left out.", "known_error": "It usually reads low, and it failed its check on films. For about 55 bulk oxide glasses at room temperature, it gave a median 0.8 of the measured value, and 0.65 to 1.1 for eight in ten. About a quarter of those were measured as diffusivities, which we multiplied by our own heat capacities. For 19 oxide and nitride films the median was 0.8 too, but that range was 0.5 to 1.6, and it predicted the changes between one laboratory's films no better than assuming none. In–Zn and In–Ga–Zn oxides read 0.45 to 0.75, and no oxide of Hf or Zr could be checked. Other temperatures are nearly unchecked, and the cold values can be much lower still, as Si₃N₄'s was at 100 K.", "at_300_k_w_per_m_k": 0.827, "along_x_y_and_z_at_300_k_w_per_m_k": [0.881, 0.834, 0.764], "by_temperature_w_per_m_k": {"100 K": 0.421, "150 K": 0.578, "200 K": 0.687, "250 K": 0.767, "300 K": 0.827, "400 K": 0.91, "500 K": 0.962, "600 K": 0.997}}, "dielectric_response": {"method": "Perturbation theory in r²SCAN+rVV10 by our DFT code, on a shifted 2×2×2 mesh, with the ions' part from the harmonic modes at Γ. One soft mode can dominate that part in a cell.", "known_error": "These weren't themselves checked against measurements. In 356 oxide cells both constants were a median 2% above those of a method in VASP, whose static constant erred by about 25% against measured oxides. That one was 1.6 to 1.8 times too high for five of nine films with much La or Zr, and only 0.4 to 0.6 of the four highest measured constants, those of Nb₂O₅, SrTa₂O₆, LaLuO₃ and a bismuth borate.", "electronic_dielectric_constant": 2.27, "static_dielectric_constant": 4.73, "mean_born_charges_e": {"O": -1.64, "Si": 3.23, "Zn": 1.85}}, "run_times": ["r²SCAN+rVV10 relaxation, perturbation theory with a field and Allen–Feldman sums in our DFT code (99 atoms): 441 s on 16 vCPUs (AMD EPYC)."]}